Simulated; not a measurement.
{"formula": "Co4IrGa5", "space_group": "P4/mmm", "property": "altermagnetism and spin splitting", "method": {"name": "r²SCAN", "program": "dft", "known_error": "Its classing of a given order agreed with a second analysis for all 137 antiferromagnets in our tests, so it is as sure as the calculated order and structure."}, "notes": ["The values leave out spin–orbit coupling.", "The remaining notes are on the crystal's structure and ground state.", "r²SCAN puts the magnetic metals Cr, Fe and Co too low in energy beside many of their compounds, so one that has been made can seem unstable, most of all where that element is among its competing phases.", "r²SCAN can give a metal moments that are too large, or that the real one lacks, and can choose the wrong order."], "structure": {"cell": {"a": 2.922, "c": 14.192}, "sites": [["Co", "2g", 0, 0, 0.2071], ["Co", "2g", 0, 0, 0.4023], ["Ir", "1a", 0, 0, 0], ["Ga", "1d", 0.5, 0.5, 0.5], ["Ga", "2h", 0.5, 0.5, 0.1116], ["Ga", "2h", 0.5, 0.5, 0.3051]], "relaxed_in": "r²SCAN", "starting_structure": "a calculated one from the Alexandria database"}, "values": {"is_altermagnet": false, "largest_spin_moment_within_a_sphere_μB": 0.79}, "ground_state": {"method": "r²SCAN", "program": "dft", "energy_above_hull_meV_per_atom": 26, "magnetic_order": "antiferromagnetic"}, "notes_on_the_results": {"notes": ["In the calculated order, spins are opposed in all of the Co1–Co2 pairs at 2.77 Å and in all of the Co2–Co2 pairs at 2.77 Å. An element's sites are numbered as they come in the structure. The real crystal's pattern can be another.", "It isn't an altermagnet, since an inversion takes one spin's atoms to the other's, which makes the two spins' bands the same at every k-point. None of the orders that were searched is one."]}}